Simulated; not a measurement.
{"formula": "Ni15SnGe4", "space_group": "P4/mmm", "property": "orbital make-up of the electronic states", "method": {"name": "r²SCAN, with Löwdin's projections of the states", "program": "our DFT code", "known_error": "In our tests on 61 crystals, our DFT code and VASP agreed within 0.05 eV on a centre and 1 point on a share nine times in ten, but another choice of orbitals often changes a share by 10 to 60% of itself, and typically moves a centre by 0.1 eV, or by 0.3 for an early metal's d and 0.7 for a metal's p."}, "notes": ["Our DFT code projects the states on free atoms' orbitals, made orthogonal by Löwdin's method, and our own script averages over energy, so counts and shares are approximate.", "A shell's centre is the mean energy of the middle 80% of its filled states, over all its element's atoms, and its marks are the means around their 10% and 90% points. Its count includes its share of the bonds, so a formally empty shell has one too.", "Energies are from the Fermi level, and states are counted down to −12 eV, or −17 for Sn 5s, Sn 5p, Ge 4s and Ge 4p. A shell may have gaps between its marks, so its centre is a mean and needn't be a level. Weight in a distant band can pull a mark far out, and the centre too.", "Densities of states are of both spins, and are converged to about 5%, except beside narrow peaks and in dips. Those at the Fermi level are averaged over about 0.1 eV, so beside a steep edge they take in its tail.", "The rest of the states lies in shells that aren't named, such as most elements' outer s, or in no orbital, as between the atoms. Most metals' empty p shells aren't projected on, so their neighbours' counts and shares take in part of that weight.", "These states are calculated without spin–orbit coupling, which would split Sn 5p."], "caution": "The crystal's structure or ground state is in some doubt; see the notes after the results.", "structure": {"cell": {"a": 3.57, "c": 17.775}, "sites": [["Ni", "1a", 0, 0, 0], ["Ni", "2e", 0, 0.5, 0.5], ["Ni", "2g", 0, 0, 0.2056], ["Ni", "2g", 0, 0, 0.4018], ["Ni", "4i", 0, 0.5, 0.108], ["Ni", "4i", 0, 0.5, 0.3036], ["Sn", "1c", 0.5, 0.5, 0], ["Ge", "2h", 0.5, 0.5, 0.205], ["Ge", "2h", 0.5, 0.5, 0.4017]], "relaxed_in": "r²SCAN", "starting_structure": "a calculated one from the Alexandria database"}, "values": {"filled_shells": {"Ni 3d": {"electrons_per_atom": 8.9, "centre_eV": -1.95, "lower_mark_eV": -3.9, "upper_mark_eV": -0.6}, "Sn 5s": {"electrons_per_atom": 1.5, "centre_eV": -8.68, "lower_mark_eV": -10.9, "upper_mark_eV": -2.9}, "Sn 5p": {"electrons_per_atom": 2.9, "centre_eV": -4.75, "lower_mark_eV": -7.6, "upper_mark_eV": -2.2}, "Ge 4s": {"electrons_per_atom": 1.5, "centre_eV": -9.79, "lower_mark_eV": -11.7, "upper_mark_eV": -3.4}, "Ge 4p": {"electrons_per_atom": 3.0, "centre_eV": -4.94, "lower_mark_eV": -7.3, "upper_mark_eV": -2.4}}, "states_at_the_fermi_level_per_eV_per_atom": 0.46, "mean_states_per_eV_per_atom_in_ranges_from_the_fermi_level": {"−1.5 to 0 eV": 2.07, "−0.3 to 0 eV": 0.89, "0 to 0.3 eV": 0.28, "0 to 1.5 eV": 0.44}, "shares_at_the_fermi_level_percent": {"Ni 3d": 96, "Ge 4p": 3, "Sn 5p": 1, "the rest": 1}, "states_at_the_fermi_level_per_eV_per_atom_of_its_element": {"Ni 3d": 0.58, "Sn 5s": 0.001, "Sn 5p": 0.061, "Ge 4s": 0.0, "Ge 4p": 0.06}}, "ground_state": {"method": "r²SCAN", "program": "our DFT code", "energy_above_hull_meV_per_atom": 7, "magnetic_order": "ferromagnetic", "kind_of_order_is_decided_in_this_method": false}, "notes_on_the_results": {"notes": ["Within 1.5 eV of the Fermi level the density of states, per eV and atom and averaged over about 0.1 eV, is highest (3.58) at −1.25 eV. It stays above half of that from −1.58 to −0.68 eV, which reaches beyond those 1.5 eV. Within 1.5 eV of the Fermi level it is lowest (0.25) at +0.20 eV.", "The remaining notes are on the crystal's structure and ground state.", "The magnetic order is undecided, since the lowest states are too close to rank with confidence. DFT often gives a metal weak moments that the real one lacks, so this one's may not be real."]}, "run_times": {"this_property": ["Our DFT code, r²SCAN single point with density of states (20 atoms, 300 k-points, 1,296-point k-mesh for the density of states, spin-polarised): 3.7 min on 16 vCPUs (Intel Xeon)."]}}